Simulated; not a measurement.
{"formula": "Co8Pt", "space_group": "I4/mmm", "property": "magnetic moments under pressure", "method": {"name": "r²SCAN, from cells of slightly less and more volume with the shape and atoms relaxed, at 0 K", "program": "dft", "known_error": "In our tests of r²SCAN on three strongly magnetic metals, the net moment's fall with pressure was within 12% of the measured one in two of them, but three times too small in YFe₂, and in 29 crystals whose d ln m/d ln V was 1 or more, another meta-GGA found no magnetic order in half, and typically differed by a factor of two in the rest."}, "notes": ["The values leave out spin–orbit coupling.", "The remaining notes are on the crystal's structure and ground state.", "r²SCAN puts the magnetic metals Cr, Fe and Co too low in energy beside many of their compounds, so one that has been made can seem unstable, most of all where that element is among its competing phases.", "r²SCAN can give a metal moments that are too large, or that the real one lacks, and can choose the wrong order."], "structure": {"cell": {"a": 7.613, "c": 3.556}, "sites": [["Co", "8h", 0.3279, 0.3279, 0], ["Co", "8i", 0.3381, 0, 0], ["Pt", "2a", 0, 0, 0]], "relaxed_in": "r²SCAN", "starting_structure": "a calculated one from the Alexandria database"}, "values": {"log_moment_slope_with_log_volume": 0.46, "hydrostatic_bulk_modulus_GPa": 197}, "ground_state": {"method": "r²SCAN", "program": "dft", "energy_above_hull_meV_per_atom": 35, "magnetic_order": "ferromagnetic"}, "notes_on_the_results": {"notes": ["With 2% less and more volume (steps of 0.02 in ln V), and the shape and atoms relaxed, in the same magnetic order, the pressure changes by +4.07 and −3.80 GPa, which is a bulk modulus of 197 GPa. Each 1% of volume changes a by 0.37% and c by 0.27%.", "The integral of the spin density's size, which is 1.95 μB per atom, changes by −0.99% when squeezed and by +0.84% when stretched, so d ln m/d ln V is 0.46. The net moment changes by −0.166 and +0.132 μB per formula unit."]}, "run_times": {"this_property": ["r²SCAN relaxation in a fixed cell, 5 runs (9 atoms, 1,029 k-points, spin-polarised): from 24 s (1 step) to 32 s (3 steps) on 16 vCPUs (AMD EPYC), summing to 2.3 min."]}}